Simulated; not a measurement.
{"formula": "TiAgAu4", "space_group": "Pmmm", "property": "Bader charges", "method": {"name": "r²SCAN, with Bader's analysis of the density", "program": "our DFT code", "known_error": "In our tests on over 100 crystals, our DFT code's and VASP's mean charges of an element differed by 0.01 e in the median, and by about 0.3 e at most, in perchlorates, where our DFT code's match a calculation with all the electrons."}, "notes": ["Sites are numbered by element in the order of the structure's list, and are given only where an element's atoms differ by 0.05 e or more.", "A Bader charge is not an oxidation state: in a salt it's usually smaller, and in an alloy it also counts how the atoms share the space.", "Our own script averages the atoms' charges, and gives any maximum of the density on a bond between two like atoms of a non-metal or metalloid to those atoms.", "Electrons between the atoms, as in an electride, count as an atom's unless the density has a maximum there.", "The values leave out spin–orbit coupling.", "The remaining notes are on the crystal's structure and ground state.", "r²SCAN can give a metal moments that are too large, or that the real one lacks, and can choose the wrong order."], "caution": "The crystal's structure or ground state is in some doubt; see the notes after the results.", "structure": {"cell": {"a": 3.044, "b": 3.818, "c": 8.908}, "sites": [["Ti", "1a", 0, 0, 0], ["Ag", "1h", 0.5, 0.5, 0.5], ["Au", "2q", 0, 0, 0.3295], ["Au", "2t", 0.5, 0.5, 0.1592]], "relaxed_in": "r²SCAN", "starting_structure": "a calculated one from the Alexandria database"}, "values": {"mean_charges_e": {"Ti": 1.51, "Ag": 0.24, "Au": -0.44}, "charges_of_unlike_sites_e": {"Au1": -0.26, "Au2": -0.62}, "mean_basin_volumes_Å3": {"Ti": 10.3, "Ag": 15.6, "Au": 19.4}}, "ground_state": {"method": "r²SCAN", "program": "our DFT code", "energy_above_hull_meV_per_atom": 53, "magnetic_order": "ferromagnetic", "kind_of_order_is_decided_in_this_method": false}, "notes_on_the_results": {"notes": ["The remaining notes are on the crystal's structure and ground state.", "The crystal's relaxation began in space group P4/mmm with 6 atoms in the primitive cell, and didn't keep that symmetry.", "The magnetic order is undecided, since the lowest states are too close to rank with confidence."]}, "run_times": {"this_property": ["Our DFT code, r²SCAN single point with Bader charges (12 atoms, 400 k-points, spin-polarised): 1.8 min on 16 vCPUs (Intel Xeon)."]}}